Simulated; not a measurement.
{"formula": "LaPdAuSn2", "space_group": "I-4m2", "property": "electric field gradients and quadrupole couplings", "method": {"name": "r²SCAN", "program": "our DFT code", "known_error": "These runs use's own PAW data, which differ from the ground state's."}, "notes": ["The gradients are for atoms at rest. Vzz is the tensor's principal value of largest size. A coupling is the size of eQVzz/h, for the isotope's tabulated quadrupole moment Q (Stone, IAEA, INDC(NDS)-0833, 2021).", "Spin–orbit coupling is left out, which can move the gradients at and beside Au and Sn. In our tests it moved some heavy elements' by next to nothing, and Bi's in Bi₂Se₃ by over half."], "caution": "Some of these results are doubtful; see the notes after them.", "structure": {"cell": {"a": 4.659, "c": 10.973}, "sites": [["La", "2a", 0, 0, 0], ["Pd", "2c", 0, 0.5, 0.25], ["Au", "2d", 0, 0.5, 0.75], ["Sn", "4e", 0, 0, 0.3723]], "relaxed_in": "r²SCAN", "starting_structure": "a guess, made by putting other elements into a known structure and scaling its cell"}, "values": {"sites": {"La": {"Vzz_1e21_V_per_m2": -0.22, "asymmetry": 0.0, "isotope": "139La", "quadrupole_coupling_size_MHz": 1.12, "highest_NQR_line_MHz": 0.239}, "Pd": {"Vzz_1e21_V_per_m2": -1.52, "asymmetry": 0.0, "isotope": "105Pd", "quadrupole_coupling_size_MHz": 24.3, "highest_NQR_line_MHz": 7.28}, "Au": {"Vzz_1e21_V_per_m2": -3.56, "asymmetry": 0.0, "Vzz_axis": "along c", "isotope": "197Au", "quadrupole_coupling_size_MHz": 47.1, "highest_NQR_line_MHz": 23.6}, "Sn": {"Vzz_1e21_V_per_m2": 9.06, "asymmetry": 0.61}}}, "ground_state": {"method": "r²SCAN", "program": "our DFT code", "energy_above_hull_meV_per_atom": 65, "magnetic_order": "none"}, "notes_on_the_results": {"notes": ["By Löwdin's projections in our DFT code, Au's d orbitals hold 9.63 electrons, and dxy + dx²−y² − (dxz + dyz)/2 − dz² is +0.01, with z along the axis of Vzz. These counts move charge from anions to cations, so they compare only between sites with like neighbours, and to about 0.03 electron. A positive imbalance makes Vzz more positive, but uneven p orbitals, which aren't counted, often outweigh it.", "The gradient at Pd is what is left of large parts that cancel. In our repeats of gradients over 0.3 × 10²¹ V/m² that passed our other checks, our DFT code's and VASP's sizes differed by over a quarter at 3 of 36 sites of Pd.", "The gradient at Au is less sure than the known error says. Those of linear gold(I) were 11 to 38% too small, and those of square-planar gold(III) up to 1.9 mm/s off, most of all where the measured one is near zero.", "At La, Pd and Sn, a coarser mesh of k-points may change the gradient by up to a quarter, or by 0.04 × 10²¹ V/m² where it is small.", "The remaining notes are on the crystal's structure and ground state.", "The crystal lies 65 meV per atom above another structure of this formula, one from OQMD in space group P2_1/m."]}, "run_times": {"this_property": ["Our DFT code, r²SCAN single point with electric field gradients (5 atoms, 3,888 k-points): 2.8 min on 4 vCPUs (Intel Xeon).", "Our DFT code, r²SCAN single point with electric field gradients on a coarser k-mesh as a check (5 atoms, 1,600 k-points): 36 s on 4 vCPUs (Intel Xeon).", "Our DFT code, r²SCAN single point (5 atoms, 864 k-points): 50 s on 4 vCPUs (Intel Xeon).", "Together these used 17 vCPU-minutes."]}}